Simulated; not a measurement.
{"formula": "Hf2Pd2InSb", "space_group": "I-42d", "property": "effective masses", "method": {"name": "r²SCAN without spin–orbit coupling or phonons, as the bare bands' conductivity masses, averaged over each edge's carriers at 300 K", "program": "The DFT code and BoltzTraP2 26.3.1", "known_error": "In our tests against HSE06 with spin–orbit coupling, r²SCAN's mean masses were 8% off for the electrons of 12 semiconductors and 13% off for the holes of nine, which were mostly too light."}, "notes": ["A carrier's mass is the harmonic mean over directions.", "The distance to the next band is the least at one k-point, among the states within 0.1 eV of the edge.", "Spin–orbit coupling splits a degenerate valence top, and can make the holes' density-of-states mass lighter.", "The remaining notes are on the crystal's structure and ground state.", "In an intermetallic compound, boride, carbide or silicide of a transition metal, the gap in r²SCAN can be too wide as well as too narrow."], "structure": {"cell": {"a": 6.318, "c": 12.691}, "sites": [["Hf", "8c", 0, 0, 0.2449], ["Pd", "8d", 0.2566, 0.25, 0.125], ["In", "4a", 0, 0, 0], ["Sb", "4b", 0, 0, 0.5]], "relaxed_in": "r²SCAN", "starting_structure": "a calculated one from the Open Quantum Materials Database"}, "values": {"electron_mass_mₑ": 0.55, "electron_masses_by_direction_mₑ": {"in the ab plane": 0.53, "along c": 0.61}, "electron_density_of_states_mass_mₑ": 1.1, "effective_density_of_conduction_states_at_300_K_per_cm3": 2.8e+19, "conduction_bottom_at": "Γ", "distance_to_the_next_conduction_band_eV": 0.0, "hole_mass_mₑ": 0.7, "hole_masses_by_direction_mₑ": {"in the ab plane": 0.68, "along c": 0.72}, "hole_density_of_states_mass_mₑ": 2.1, "effective_density_of_valence_states_at_300_K_per_cm3": 7.9e+19, "valence_top_at": "Γ", "distance_to_the_next_valence_band_eV": 0.0}, "ground_state": {"method": "r²SCAN", "program": "dft", "energy_above_hull_meV_per_atom": 0, "magnetic_order": "none"}, "notes_on_the_results": {"notes": ["Two bands meet at the valence top."]}, "run_times": {"this_property": ["r²SCAN single point with band energies (12 atoms, 5×5×5 k-mesh, bands at 27 k-points): 40 s on 4 vCPUs (AMD EPYC).", "r²SCAN single point with band energies, 5 runs (12 atoms, 5×5×5 k-mesh): from 24 s (bands at 128 k-points) to 51 s (bands at 320 k-points) on 16 vCPUs (AMD EPYC), summing to 3.2 min.", "BoltzTraP2, band interpolation and Boltzmann transport (12 atoms, 7 bands, 631 irreducible k-points): 16 s on 4 vCPUs (AMD EPYC).", "Together these used 56 vCPU-minutes."]}}